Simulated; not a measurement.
{"formula": "NaUF5·H2O", "space_group": "P2_1/c", "property": "orbital make-up of the electronic states", "method": {"name": "r²SCAN+U (U = 1 eV on uranium), with Löwdin's projections of the states", "program": "dft", "known_error": "We haven't tested it with a U on an f shell, and without a U another choice of orbitals often changes a share by 10 to 60% of itself, and typically moves a centre by 0.1 eV, or by 0.3 for an early metal's d and 0.7 for a metal's p."}, "notes": ["The DFT code projects the states on free atoms' orbitals, made orthogonal by Löwdin's method, and our own script averages over energy, so counts and shares are approximate.", "A shell's centre is the mean energy of the middle 80% of its filled states, over all its element's atoms, and its marks are the means around their 10% and 90% points. Its count includes its share of the bonds, so a formally empty shell has one too.", "What a shell has below the lowest energy that is counted, as in the 2s bands of N, O and F, is left out, so its count can be short.", "Energies are from the valence-band top, and states are counted down to −12 eV. A shell may have gaps between its marks, so its centre is a mean and needn't be a level. Weight in a distant band can pull a mark far out, and the centre too.", "The U lowers the filled states of the shell that it acts on and raises the empty ones, so these figures depend on its size.", "In reality the 5f states of U are much changed by spin–orbit coupling and by correlation, which are left out, so their figures are only a rough guide.", "The shares of the highest filled and the lowest empty state are means over any states that are degenerate with them. Those within 0.3 eV can differ, since a flatter band nearby can outweigh that state.", "The rest of the states lies in shells that aren't named, such as most elements' outer s, or in no orbital, as between the atoms. Most metals' empty p shells aren't projected on, so their neighbours' counts and shares take in part of that weight.", "The d shell of U is wide enough to take in part of the neighbours' states, so its weight in the filled states can be too high.", "The remaining notes are on the crystal's structure and ground state.", "The ground state's moments on uranium are the spins alone, without the orbital moments that spin–orbit coupling brings. The real moments on uranium, and their order, may be quite different, or they may vanish.", "In our tests on UO₂, CeO₂ and CeF₃, the gap in r²SCAN+U was about 1 to 3 eV too narrow (against the measured gaps in Chen and Kaltsoyannis, J. Phys. Chem. C 126, 11426, 2022; Lukens et al., Chemical Science, 2023; and Itoh et al., Journal of Luminescence, 2009).", "With spin–orbit coupling a gap in r²SCAN+U is usually too narrow, so it needn't be nearer the real one than the gap without.", "r²SCAN+U can choose the wrong magnetic order, or give one to a crystal that really has none."], "caution": "The crystal's structure or ground state is in some doubt; see the notes after the results.", "values": {"filled_shells": {"U 6d": {"electrons_per_atom": 1.1, "centre_eV": -5.49, "lower_mark_eV": -6.1, "upper_mark_eV": -4.3}, "U 5f": {"electrons_per_atom": 2.5, "centre_eV": -0.93, "lower_mark_eV": -4.8, "upper_mark_eV": 0.0}, "O 2p": {"electrons_per_atom": 5.0, "centre_eV": -4.49, "lower_mark_eV": -8.1, "upper_mark_eV": -2.2}, "H 1s": {"electrons_per_atom": 0.3, "centre_eV": -7.71, "lower_mark_eV": -8.1, "upper_mark_eV": -5.0}, "F 2p": {"electrons_per_atom": 5.5, "centre_eV": -4.34, "lower_mark_eV": -5.8, "upper_mark_eV": -3.3}}, "shares_within_0.3_eV_of_the_valence_band_top_percent": {"U 5f": 92, "F 2p": 6, "the rest": 1}, "shares_within_0.3_eV_of_the_conduction_band_bottom_percent": {"U 5f": 93, "F 2p": 5, "U 6d": 1, "the rest": 1}, "shares_of_the_highest_filled_state_percent": {"U 5f": 92, "F 2p": 7, "the rest": 1}, "shares_of_the_lowest_empty_state_percent": {"U 5f": 94, "F 2p": 4, "U 6d": 1, "the rest": 1}}, "structure": {"cell": {"a": 7.88, "b": 7.045, "c": 8.775, "beta": 108.17}, "sites": [["Na", "4e", 0.1357, 0.2009, 0.0178], ["U", "4e", 0.4235, 0.6605, 0.1498], ["O", "4e", 0.0056, 0.0167, 0.1874], ["H", "4e", 0.0637, 0.5618, 0.2459], ["H", "4e", 0.1202, 0.5173, 0.7624], ["F", "4e", 0.1336, 0.6537, 0.0781], ["F", "4e", 0.3365, 0.1416, 0.7395], ["F", "4e", 0.339, 0.0766, 0.4496], ["F", "4e", 0.3504, 0.5142, 0.6592], ["F", "4e", 0.3796, 0.7105, 0.3949]], "relaxed_in": "r²SCAN+U (U = 1 eV on uranium)", "starting_structure": "a calculated one from the Open Quantum Materials Database"}, "ground_state": {"method": "r²SCAN+U", "program": "dft", "energy_above_hull_meV_per_atom": 2, "magnetic_order": "antiferromagnetic", "kind_of_order_is_decided_in_this_method": false}, "notes_on_the_results": {"notes": ["The remaining notes are on the crystal's structure and ground state.", "The magnetic order is undecided, since the lowest states are too close to rank with confidence.", "The gap depends on the order: in r²SCAN+U and on the same k-points, another state, with a net moment of 2.0 μB per formula unit, has a gap that is 0.13 eV narrower.", "The electrons with a U may settle in several states, and this is the lowest that a search found in this cell.", "The ground state's band edges weren't searched for again with spin–orbit coupling, so its gap with that may be too wide."]}, "run_times": {"this_property": ["r²SCAN+U single point with density of states (40 atoms, 48 k-points, 448-point k-mesh for the density of states, spin-polarised): 18 min on 16 vCPUs (Intel Xeon)."]}}